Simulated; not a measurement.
{"formula": "Sc2Co", "space_group": "I4/mcm", "property": "relaxed structure and ground state", "method": {"name": "AM05", "program": "VASP 6.6.1", "in_general": "The crystal is relaxed with density functional theory in VASP, a plane-wave PAW code, using AM05, a GGA functional, with spin. DFT starts from a learned potential's guess (PET-MAD or PET-OMat) where that lies near the starting structure, and from the starting structure too where the guess goes far. A few collinear magnetic orders are tried wherever a moment survives, and the relaxation keeps the starting symmetry unless such an order lowers it. All this is at 0 K, for perfectly ordered crystals, without zero-point energy, spin–orbit coupling, a Hubbard U or long-range dispersion forces. VASP gives the energies, forces and stresses, and our own optimiser moves the atoms and the cell, with the stress corrected for the finite cutoff."}, "structure": {"cell": {"a": 6.222, "c": 5.547}, "sites": [["Sc", "8h", 0.1776, 0.6776, 0], ["Co", "4a", 0, 0, 0.25]], "relaxed_in": "AM05", "starting_structure": "a measured one from the Crystallography Open Database", "before_relaxation": {"space_group": "I4/mcm", "cell": {"a": 6.377, "c": 5.618}, "sites": [["Sc", "8h", 0.1744, 0.6744, 0], ["Co", "4a", 0, 0, 0.25]]}}, "values": {"volume_Å3_per_atom": 17.9, "density_g_per_cm3": 4.6, "formation_energy_eV_per_atom": -0.234, "band_gap_eV": 0.0, "magnetic_order": "none"}, "measured": ["Measured at an unlisted temperature: a = 6.377 Å and c = 5.618 Å (Havinga et al., Journal of the Less-Common Metals 27, 169, 1972; COD 1524513). The relaxed volume is 6.0% smaller. In the measured cell, the relaxed fractional coordinates put every atom within 0.03 Å of its measured place."], "notes_on_the_results": {"notes": ["Relaxed Sc₂Co: space group I4/mcm, 6 atoms in the primitive cell, 17.90 Å³ per atom, 4.60 g/cm³", "Neighbours: Sc has 4 Co at 2.68 Å and 11 Sc at 3.05 to 3.55 Å. Co has 8 Sc at 2.68 Å and 2 Co at 2.77 Å.", "Formation energy: −0.234 eV per atom, from hcp Sc (space group P6_3/mmc) and ferromagnetic hcp Co (space group P6_3/mmc).", "Magnetism: no moments. No lower state came from starting with parallel or opposed spins.", "Band gap (AM05): none, so it is a metal. The density of states at the Fermi level, averaged over about 0.1 eV, is 1.19 per eV per atom."]}, "run_times": {"this_calculation": ["VASP, AM05 single point, 9 runs: from 38 s (6 atoms, 6×6×6 k-mesh, light settings) to 4.7 min (12 atoms, 108 k-points, spin-polarised, light settings) on 16 vCPUs, summing to 19 min.", "The learned potential PET-OMat, finite-difference Hessian to precondition DFT's relaxation (6 atoms): 8 s on 4 vCPUs (AMD EPYC).", "VASP, AM05 relaxation (6 atoms, 192 k-points, 3 steps): 2.4 min on 16 vCPUs (AMD EPYC).", "VASP, AM05 single point with band energies (6 atoms, 8×8×8 k-mesh, bands at 106 k-points): 2.1 min on 16 vCPUs (AMD EPYC).", "Together these used 6.3 vCPU-hours."]}}